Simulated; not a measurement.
{"property": "binding energies and charge levels of a defect pair", "host": "bixbyite Y₂O₃", "formula": "Y2O3", "space_group": "Ia-3", "defect": "a vacancy of Y next to an interstitial H", "symbol": "v_Y–H_i", "method": "The defects' values and the gaps are calculated by DFT, and not measured. The main ones are the hybrid HSE06's, with PBE0's and r²SCAN's beside them where those were obtained. The program is the DFT code, a plane-wave PAW code, at 420 eV, with one mean-value k-point in each supercell. In every functional the cell is held at r²SCAN's lattice, and the host's sites and the distances between them are r²SCAN's. At each charge r²SCAN relaxed many starts in the small cell (sites, bonds made or broken, spins and random moves), and the best of those in the main cell. HSE06 then relaxed the best few at the charges that might be stable, with further starts where a carrier might settle on one atom. PBE0, whose gap is wider, relaxed HSE06's lowest states again. Charged cells have Kumagai and Oba's correction (Phys. Rev. B 89, 195205), by our own code, with the static permittivity. Band edges are the perfect crystal's in the same functional, a hybrid's from a coarse mesh plus r²SCAN's change to a fine one, and they aren't shifted to the measured gap. As a check of the size, r²SCAN's lowest structures were relaxed again in the large cell. There is no spin–orbit coupling, dispersion term or vibrational energy. Each run's spin is collinear and fixed. Open shells with no net spin were tried only on dangling bonds in a covalent crystal, or where some moments had turned over by themselves. Holes on separate anions were mostly tried only with parallel spins, so their net spin is undecided.", "known_error": "Against 60 measured levels of pairs, most of them in Si and none a deep one in an oxide, this method's HSE06 missed by 0.09 eV on average and by at most 0.42, so close levels or spins may be in the wrong order, and 14 of the 60 came out metastable or at or beyond a band's edge. Against 18 measured binding energies HSE06 missed by 0.21 eV on average and by at most 0.74, nearly always binding too strongly. Other functionals' values weren't checked against measurements. Levels in wide-gap oxides and nitrides are probably less sure, since they move with the share of exact exchange. The large cell moved about 95% of r²SCAN's levels and bindings by 0.09 eV or less, though it tends to move a layered host's further. Searching 61 defects again, with three times the random moves, found a lower state in HSE06 for 5 of them, by 0.2 to 0.5 eV, and at 7 of 183 stable charges.", "definitions": "The two parts are nearest neighbours of their kinds of site, and an interstitial lies beside its partner or on an atom beside it. A binding energy is the separate parts' energy less the pair's, so it's positive where they attract. At a fixed charge the parts share it in the cheapest way that their counted states allow, which may leave a hole (h⁺) or an electron (e⁻) to the crystal. At a given Fermi level each has its own stable charge, and electrons come and go at that level. A neutral defect is the lowest of its neutral state and its charged ones with their carriers given to the crystal, at the band's edge or self-trapped. Each charge has the lowest sites, shape and spin that were found for it, so a level may join states on unlike sites. Levels are thermodynamic. Stable charges, structures and unlabelled values are HSE06's. A level at or just beyond an edge is of a localised state, and may lie inside the real gap, above all where HSE06's is too narrow. Another functional's values are for the same charges, from its own valence band, and may lie outside its own gap. They're left out where no such state was obtained in it, or its lowest isn't counted. A state isn't counted if a carrier has over 30% of its weight spread on the far half of the atoms, so shallow, hydrogen-like levels are missing, and such a donor or acceptor shows as charged across the gap. Nor is one in which the host breaks down at an extreme charge, by joining its anions with more holes than the parts bring or by further atoms leaving their sites, though most that have a milder charge's shape do count, as do most pairs with v_O at +2. Such states weren't searched in full. A state's energy is its cell's less the perfect cell's, with its electrons exchanged at the valence band's top and no reservoir for its atoms. Its nearest atoms are in Å from its middle. An atom's moment is the spin in its share of the cell, which can be a neighbour's dangling bond's. A small v is a vacancy.", "notes_with_values_in_HSE06_unless_they_name_another_method": ["Some of these results are doubtful; see the notes after them."], "band_gap_eV": {"HSE06": 5.66, "PBE0": 6.38, "r2SCAN": 4.68}, "binding_energies": {"at_fixed_charge": [{"reaction": "v_Y(+1) + H_i(+1) → v_Y–H_i(+2)", "binding_eV": {"HSE06": 0.95, "PBE0": 0.96, "r2SCAN": 0.89, "r2SCAN_in_the_large_cell": 0.92}}, {"reaction": "v_Y(0) + H_i(+1) → v_Y–H_i(+1)", "binding_eV": {"HSE06": 1.17, "PBE0": 1.17, "r2SCAN": 1.19, "r2SCAN_in_the_large_cell": 1.19}}, {"reaction": "v_Y(-3) + H_i(+1) → v_Y–H_i(-2)", "binding_eV": {"HSE06": 1.95, "PBE0": 1.96, "r2SCAN": 2.0, "r2SCAN_in_the_large_cell": 1.97}}, {"reaction": "v_Y(-3) + H_i(-1) → v_Y–H_i(-4)", "binding_eV": {"HSE06": -0.91, "PBE0": -0.91, "r2SCAN": -0.9, "r2SCAN_in_the_large_cell": -0.89}}], "by_fermi_level_in_HSE06": [{"fermi_level": "the host's own trapped hole's", "reaction": "v_Y(+2) + H_i(+1) + e⁻ → v_Y–H_i(+2)", "doubt": "Undecided, since in HSE06 it would move by -0.6 eV with the rearranged states that aren't counted.", "binding_eV": {"HSE06": 0.4}}, {"fermi_level": "mid-gap", "reaction": "v_Y(-3) + H_i(+1) → v_Y–H_i(-2)", "binding_eV": {"HSE06": 1.95}}, {"fermi_level": "the conduction band's bottom", "reaction": "v_Y(-3) + H_i(-1) → v_Y–H_i(-4)", "binding_eV": {"HSE06": -0.91}}], "between_neutral_defects_in_HSE06": {"binding_eV": {"HSE06": 4.62}, "with_their_carriers_in_the_crystal": []}}, "stable_charges_in_HSE06": [2, 1, -2, -4], "charge_transition_levels": [{"transition": "(+2/+1)", "above_valence_band_eV": {"HSE06": 0.68, "PBE0": 1.07, "r2SCAN": 0.01, "r2SCAN_in_the_large_cell": 0.04}, "below_conduction_band_in_HSE06_eV": 4.98}, {"transition": "(+1/-2)", "above_valence_band_eV": {"HSE06": 1.53, "PBE0": 1.91, "r2SCAN": 0.71, "r2SCAN_in_the_large_cell": 0.72}, "below_conduction_band_in_HSE06_eV": 4.13}, {"transition": "(-2/-4)", "above_valence_band_eV": {"HSE06": 4.92, "PBE0": 5.31, "r2SCAN": 4.12, "r2SCAN_in_the_large_cell": 4.09}, "below_conduction_band_in_HSE06_eV": 0.74}], "levels_of_metastable_charges_between": [{"transition": "(+1/0)", "above_valence_band_eV": {"HSE06": 1.73, "r2SCAN": 0.85}, "below_conduction_band_in_HSE06_eV": 3.93}, {"transition": "(0/-1)", "above_valence_band_eV": {"HSE06": 1.37, "r2SCAN": 0.47}, "below_conduction_band_in_HSE06_eV": 4.29}, {"transition": "(-1/-2)", "above_valence_band_eV": {"HSE06": 1.49, "PBE0": 1.88, "r2SCAN": 0.81, "r2SCAN_in_the_large_cell": 0.82}, "below_conduction_band_in_HSE06_eV": 4.17}, {"transition": "(-3/-4)", "above_valence_band_eV": {"HSE06": 4.09}, "below_conduction_band_in_HSE06_eV": 1.57}], "parts_alone": {"v_Y": {"stable_charges_in_HSE06": [2, 1, 0, -3], "charge_transition_levels": [{"transition": "(+2/+1)", "above_valence_band_eV": {"HSE06": 0.68, "PBE0": 1.07, "r2SCAN": -0.08, "r2SCAN_in_the_large_cell": -0.05}, "below_conduction_band_in_HSE06_eV": 4.98}, {"transition": "(+1/0)", "above_valence_band_eV": {"HSE06": 0.9, "PBE0": 1.29, "r2SCAN": 0.3, "r2SCAN_in_the_large_cell": 0.31}, "below_conduction_band_in_HSE06_eV": 4.76}, {"transition": "(0/-3)", "above_valence_band_eV": {"HSE06": 1.79, "PBE0": 2.18, "r2SCAN": 0.98, "r2SCAN_in_the_large_cell": 0.98}, "below_conduction_band_in_HSE06_eV": 3.87}], "levels_of_metastable_charges_between": [{"transition": "(0/-1)", "above_valence_band_eV": {"HSE06": 2.05, "PBE0": 2.43, "r2SCAN": 1.22, "r2SCAN_in_the_large_cell": 1.22}, "below_conduction_band_in_HSE06_eV": 3.61}, {"transition": "(-1/-2)", "above_valence_band_eV": {"HSE06": 1.75, "PBE0": 2.13, "r2SCAN": 0.85, "r2SCAN_in_the_large_cell": 0.86}, "below_conduction_band_in_HSE06_eV": 3.91}, {"transition": "(-2/-3)", "above_valence_band_eV": {"HSE06": 1.57, "PBE0": 1.96, "r2SCAN": 0.88, "r2SCAN_in_the_large_cell": 0.87}, "below_conduction_band_in_HSE06_eV": 4.08}]}, "H_i": {"stable_charges_in_HSE06": [1, -1], "charge_transition_levels": [{"transition": "(+1/-1)", "above_valence_band_eV": {"HSE06": 3.49, "PBE0": 3.87, "r2SCAN": 2.67, "r2SCAN_in_the_large_cell": 2.66}, "below_conduction_band_in_HSE06_eV": 2.17}], "levels_of_metastable_charges_between": [{"transition": "(+1/0)", "above_valence_band_eV": {"HSE06": 5.18, "r2SCAN": 4.14}, "below_conduction_band_in_HSE06_eV": 0.47}, {"transition": "(0/-1)", "above_valence_band_eV": {"HSE06": 1.79, "r2SCAN": 1.19}, "below_conduction_band_in_HSE06_eV": 3.86}]}}, "states": [{"method": "HSE06", "charge": 2, "stable_for_fermi_levels_eV": [0.0, 0.68], "net_spin_μB": 2, "structure": "One H lies between the sites, with 1 O at 0.96 Å. A 6-fold site of Y is empty, 1.37 Å from the H. Of the host's other atoms, these have drawn together: O–O from 3.12 to 1.31 Å. Of the host's other atoms, these have drawn apart: Y–O from 2.33 to 3.38 Å and O–Y from 2.33 to 3.36 Å. Its largest moments, in μB, are 0.90 on O, 0.49 on O and 0.47 on O.", "energy_eV": {"HSE06": 3844.041}, "of_which_Kumagai_Oba_correction_eV": 0.13, "nearest_atoms": ["H -0.19 0.38 0.54", "O -0.62 0.99 1.14", "O 2.05 -0.82 -0.04", "O 2.06 0.05 -1.03", "O -1.10 -1.98 0.83", "O -1.12 1.23 -1.91", "O -0.76 -1.84 -2.42", "Y -2.18 -0.47 2.10", "Y -2.12 2.26 -0.23", "Y 0.57 2.68 2.15"], "next_state_found": {"method": "HSE06", "higher_by_eV": {"HSE06": 0.17}, "net_spin_μB": 2, "structure": "One H lies between the sites, with 1 O at 0.96 Å. A 6-fold site of Y is empty, 1.37 Å from the H. Of the host's other atoms, these have drawn together: O–O from 3.12 to 1.31 Å. Of the host's other atoms, these have drawn apart: Y–O from 2.33 to 3.37 Å and O–Y from 2.33 to 3.39 Å. Its largest moments, in μB, are 0.87 on O, 0.48 on O and 0.48 on O."}}, {"method": "HSE06", "charge": 1, "stable_for_fermi_levels_eV": [0.68, 1.53], "net_spin_μB": 1, "structure": "One H lies between the sites, with 1 O at 0.96 Å. A 6-fold site of Y is empty, 1.35 Å from the H. Of the host's other atoms, these have drawn together: O–O from 3.12 to 1.31 Å. Of the host's other atoms, these have drawn apart: Y–O from 2.33 to 3.37 Å and O–Y from 2.33 to 3.39 Å. Its largest moments, in μB, are 0.49 on O and 0.47 on O.", "energy_eV": {"HSE06": 3844.723}, "of_which_Kumagai_Oba_correction_eV": -0.049, "nearest_atoms": ["H -0.19 -0.38 -0.53", "O -0.62 -0.99 -1.14", "O 2.06 0.81 0.02", "O 2.08 -0.05 1.00", "O -1.12 1.99 -0.87", "O -1.11 -1.28 1.91", "O -0.80 1.91 2.40", "Y -2.17 0.47 -2.10", "Y -2.12 -2.26 0.23", "Y 0.58 -2.68 -2.16"], "next_state_found": {"method": "HSE06", "higher_by_eV": {"HSE06": 0.13}, "net_spin_μB": 1, "structure": "One H lies between the sites, with 1 O at 0.97 Å. A 6-fold site of Y is empty, 1.24 Å from the H. Of the host's other atoms, these have drawn together: O–O from 3.12 to 1.31 Å. Of the host's other atoms, these have drawn apart: Y–O from 2.33 to 3.36 Å and O–Y from 2.33 to 3.40 Å. Its largest moments, in μB, are 0.50 on O and 0.46 on O."}}, {"method": "HSE06", "charge": 0, "stable_for_fermi_levels_eV": null, "net_spin_μB": 0, "structure": "One H lies between the sites, with 1 O at 0.97 Å. A 6-fold site of Y is empty, 1.36 Å from the H. Of the host's other atoms, these have drawn together: O–O from 3.12 to 1.47 Å. Of the host's other atoms, these have drawn apart: Y–O from 2.33 to 3.30 Å and O–Y from 2.33 to 3.33 Å.", "energy_eV": {"HSE06": 3846.453}, "of_which_Kumagai_Oba_correction_eV": 0}, {"method": "HSE06", "charge": -1, "stable_for_fermi_levels_eV": null, "net_spin_μB": 1, "structure": "One H lies between the sites, with 1 O at 0.97 Å. A 6-fold site of Y is empty, 1.35 Å from the H. Its largest moments, in μB, are 0.88 on O.", "energy_eV": {"HSE06": 3847.818}, "of_which_Kumagai_Oba_correction_eV": 0.272}, {"method": "HSE06", "charge": -2, "stable_for_fermi_levels_eV": [1.53, 4.92], "net_spin_μB": 0, "structure": "One H lies between the sites, with 1 O at 0.97 Å. A 6-fold site of Y is empty, 1.37 Å from the H.", "energy_eV": {"HSE06": 3849.31}, "of_which_Kumagai_Oba_correction_eV": 0.77, "nearest_atoms": ["H 0.61 0.21 0.23", "O 1.02 0.79 0.89", "O 1.12 -1.31 -1.44", "O -1.62 1.34 -2.08", "O -1.62 -1.75 1.64", "O -2.03 1.49 1.21", "O -2.05 -1.91 -1.65", "Y 2.42 2.48 0.10", "Y 2.42 -0.25 2.46", "Y -0.34 2.09 2.40"], "next_state_found": {"method": "HSE06", "higher_by_eV": {"HSE06": 0.03}, "net_spin_μB": 0, "structure": "One H lies between the sites, with 1 O at 0.97 Å. A 6-fold site of Y is empty, 1.32 Å from the H."}}, {"method": "HSE06", "charge": -3, "stable_for_fermi_levels_eV": null, "net_spin_μB": 1, "structure": "One H lies between the sites, with 1 O at 0.97 Å. A 6-fold site of Y is empty, 1.40 Å from the H. Its largest moments, in μB, are 0.17 on Y.", "energy_eV": {"HSE06": 3855.065}, "of_which_Kumagai_Oba_correction_eV": 1.421}, {"method": "HSE06", "charge": -4, "stable_for_fermi_levels_eV": [4.92, 5.66], "net_spin_μB": 0, "structure": "One H lies between the sites, with 4 Y at 2.24 to 2.38 Å and 6 O at 2.49 to 2.58 Å. A 6-fold site of Y is empty, 4.43 Å from the H.", "energy_eV": {"HSE06": 3859.15}, "of_which_Kumagai_Oba_correction_eV": 2.443, "nearest_atoms": ["H -0.70 -1.97 0.71", "Y 0.61 -3.23 -0.60", "Y -2.22 -3.22 1.84", "Y 0.59 -0.73 2.18", "Y -1.80 -0.36 -0.65", "O -0.46 0.50 0.79", "O -0.70 -2.33 3.23", "O -0.69 -4.52 0.82", "O -0.78 -2.00 -1.84", "O -3.23 -1.92 0.28", "O 1.87 -1.83 0.70", "O -0.82 0.69 -2.41", "O 1.98 3.69 -2.25", "O 2.44 0.42 -2.01", "O 2.26 3.27 1.02", "O -1.04 3.58 0.59"], "next_state_found": {"method": "HSE06", "higher_by_eV": {"HSE06": 0.15}, "net_spin_μB": 0, "structure": "One H lies between the sites, with 3 Y at 2.19 Å and 3 O at 2.47 Å. A 6-fold site of Y is empty, 2.81 Å from the H."}}], "search": {"charges_tried": [-6, -5, -4, -3, -2, -1, 0, 1, 2], "r2SCAN_relaxations_in_the_small_cell": 601, "r2SCAN_relaxations_in_the_main_cell": 57, "HSE06_relaxations": 46}, "host_crystal": {"lattice": "relaxed in r²SCAN", "primitive_cell_Å": ["5.3046 5.3046 5.3046", "5.3046 -5.3046 -5.3046", "-5.3046 5.3046 -5.3046"], "atoms_Å": ["Y 0.0000 0.0000 0.0000", "Y 0.0000 5.3046 0.0000", "Y 0.0000 0.0000 -5.3046", "Y 5.3046 0.0000 0.0000", "Y -2.3069 5.3046 -2.6523", "Y 7.6115 0.0000 -2.6523", "Y 2.3069 0.0000 -2.6523", "Y 2.9977 5.3046 -2.6523", "Y 2.6523 2.9977 0.0000", "Y 2.6523 2.3069 -5.3046", "Y 7.9569 2.3069 0.0000", "Y -2.6523 2.9977 -5.3046", "Y 0.0000 2.6523 -7.6115", "Y 5.3046 2.6523 2.3069", "Y 5.3046 2.6523 -2.9977", "Y 0.0000 2.6523 -2.3069", "O 1.0434 1.4936 -3.9266", "O 4.2612 3.8110 -1.3780", "O -1.0434 3.8110 -3.9266", "O 6.3480 1.4936 -1.3780", "O 1.0434 9.1156 -1.3780", "O 4.2612 -3.8110 -3.9266", "O -1.0434 6.7981 -1.3780", "O 6.3480 -1.4936 -3.9266", "O 1.3780 6.3480 -3.8110", "O 3.9266 -1.0434 -1.4936", "O 1.3780 4.2612 -1.4936", "O 3.9266 1.0434 -3.8110", "O 3.9266 6.3480 3.8110", "O 1.3780 -1.0434 -9.1156", "O 3.9266 4.2612 1.4936", "O 1.3780 1.0434 -6.7981", "O 1.4936 6.6826 1.0434", "O 3.8110 -1.3780 -6.3480", "O 3.8110 6.6826 -1.0434", "O 1.4936 -1.3780 -4.2612", "O 3.8110 3.9266 -4.2612", "O 1.4936 1.3780 -1.0434", "O 1.4936 3.9266 -6.3480", "O 3.8110 1.3780 1.0434"], "static_permittivity_in_r2SCAN_xx_yy_zz": [12.8, 12.8, 12.8], "supercells": {"small": {"atoms": 80, "nearest_image_Å": 10.6}, "main": {"atoms": 160, "nearest_image_Å": 15, "matrix": [[-1, 1, 0], [0, -1, 1], [1, 2, 1]], "k_point": [-0.02, -0.23, -0.25]}, "large": {"atoms": 320, "nearest_image_Å": 18.4}}}, "notes_on_the_results": {"notes_with_values_in_HSE06_unless_they_name_another_method": ["v_Y–H_i(+2) has more bonds between the host's anions than at -2, so its further holes may be held by the rearranged host as much as by the defect.", "v_Y–H_i(+1) has more bonds between the host's anions than at -2, so its further holes may be held by the rearranged host as much as by the defect.", "v_Y(+2) has another spin within 0.1 eV, so its spin is undecided.", "v_Y(+2) has more bonds between the host's anions than at -3, so its further holes may be held by the rearranged host as much as by the defect.", "v_Y(+1) has more bonds between the host's anions than at -3, so its further holes may be held by the rearranged host as much as by the defect.", "The search of v_Y(+2) was cut short, or few of its relaxations ended as this defect, so a lower state may be missing.", "v_Y(+3) has a state in which atoms of the host have joined or left their sites to take the further holes, which isn't counted. It would lie under the less positive charges for a Fermi level below 0.72 eV.", "In HSE06 the host traps a hole by itself, 0.13 eV from the band's edge, so a further one that a defect holds no more than 0.05 eV deeper isn't counted."]}, "run_times": ["search of many r²SCAN relaxations, four at a time, in the small cell, 14 runs (79 to 81 atoms): 1,053 to 2,574 s each on 16 vCPUs (AMD EPYC).", "r²SCAN relaxation, in the main cell, 58 runs: 56 to 650 s each on 8 vCPUs (AMD EPYC, Intel Xeon).", "HSE06 band edges, in the primitive cell (40 atoms): 18 s on 32 vCPUs (AMD EPYC).", "r²SCAN band edges, in the primitive cell, 2 runs (40 atoms): 7 to 10 s each on 32 vCPUs (AMD EPYC).", "HSE06 relaxation, in the main cell, 47 runs: 6 to 35 s each on one H100.", "r²SCAN relaxation, in the large cell, 6 runs: 5 to 15 s each on one H100.", "PBE0 relaxation, in the main cell, 6 runs: 6 to 13 s each on one H100.", "PBE0 band edges, in the primitive cell (40 atoms): 13 s on 32 vCPUs (AMD EPYC)."]}